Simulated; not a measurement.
{"formula": "La2MgNbO6", "space_group": "P2_1/c", "property": "lattice thermal conductivity", "of": {"temperature_K": 300}, "method": {"name": "the phonons' Boltzmann equation with three-phonon, four-phonon and isotope scattering but none by spins, and wave-like tunnelling between branches, on forces from r²SCAN", "program": "The DFT code, phono3py 4.13 and FourPhonon 1.3, with our own scripts for the force constants", "known_error": "Our test against measurement left out runs that failed such a check."}, "notes": ["The crystal is taken as perfectly ordered, and any mixing of its elements on one kind of site, as in a solid solution, would usually lower the conductivity, and greatly if their masses differ widely.", "The forces are those of the ferromagnetic state that was calculated, at 0 K. Heat that the spins carry is left out, and so is their scattering of phonons. That scattering would lower the lattice's part, above all where the spins are disordered. In our test at 300 K, MnF₂, MnO and MnTe, and NiO and Fe₂O₃ with a U, came out at 0.7 to 1.4 times their measured conductivities, but Cr₂O₃ at 3.4 times.", "Wavevectors q are in the reciprocal axes of the conventional cell.", "The remaining notes are on the crystal's structure and ground state.", "r²SCAN can choose the wrong magnetic order, or give one to a crystal that really has none."], "caution": "Some of these results are doubtful; see the notes after them.", "structure": {"cell": {"a": 5.682, "b": 5.663, "c": 9.807, "beta": 125.52}, "sites": [["La", "4e", 0.2433, 0.0525, 0.7513], ["Mg", "2a", 0, 0, 0], ["Nb", "2d", 0.5, 0, 0.5], ["O", "4e", 0.1639, 0.1981, 0.4587], ["O", "4e", 0.2418, 0.7093, 0.4478], ["O", "4e", 0.3405, 0.0119, 0.2517]], "relaxed_in": "r²SCAN", "starting_structure": "a calculated one from the Materials Project"}, "values": {"conductivity_W_per_m_K": null}, "ground_state": {"method": "r²SCAN", "program": "dft", "energy_above_hull_meV_per_atom": 32, "magnetic_order": "ferromagnetic", "kind_of_order_is_decided_in_this_method": false}, "notes_on_the_results": {"notes": ["Those differ slightly, which adds to the error of any difference between the runs, and can by itself fail a check.", "The conductivity isn't settled, since the fitted force constants miss the cubic forces by 26.5%, where the limit is 25%. That is a failure of the fit, which in a magnet or a metal can come of the electrons changing their state as the atoms move.", "The solution itself came to 3.92 W/(m K), as a mean over directions. That and the figures below may be far off, and count as no values. The force constants were fitted to the forces in 70 randomly displaced supercells, with Born charges found by perturbation theory with PBEsol+U, on the crystal as relaxed in that, with a U of 3.5 eV on Nb.", "By direction, the solution came to 3.81 W/(m K) along a, 3.47 along b and 4.40 along c, and its principal values are 3.47, 3.78 and 4.52. The lowest lies along b.", "The heat capacity is 2.63 MJ/(m³ K). In displacements as large as classical thermal motion's, the cubic forces are 15% of the harmonic ones. The strongest bonds set that figure, which says little of a loosely held atom. Over all the modes, most of which carry little heat, the phonons' widths are on average 2.7% of their frequencies. Four-phonon collisions make 4% of the scattering of those that carry the heat.", "Half of the heat is carried by phonons below 53 cm⁻¹, and nine tenths below 196, in a spectrum that reaches 685. Half is carried by free paths of over 48 nm, in modes that hold 0.35% of the heat capacity. Half is carried by phonons that are faster than 3.0 km/s, and half by those that live longer than 14 ps. These medians follow whichever modes still carry the heat, so more scattering can raise them.", "By frequency, in steps of 50 cm⁻¹ from zero, the shares of the heat are 40, 42, 5, 3, 2, 2 and 1%, with 5% above 350. By branch, counted from the lowest at each wavevector, the first 6 carry 19, 28, 30, 2, 2 and 1%, and the other 54 together 17%.", "These are the 8 modes with the largest shares of the heat on this mesh of 405 wavevectors, each with its number of equivalent wavevectors, its frequency, speed and lifetime, and their joint share: branch 3 at q = (1/9, 0, −2/9), ×2, 53 cm⁻¹, 6.3 km/s, 27 ps, 4.8%; branch 3 at q = (1/9, 0, −1/45), ×2, 48 cm⁻¹, 6.0 km/s, 29 ps, 4.5%; branch 3 at q = (0, 1/9, 0), ×2, 36 cm⁻¹, 5.2 km/s, 39 ps, 4.0%; branch 3 at q = (0, 0, 1/5), ×2, 52 cm⁻¹, 5.9 km/s, 22 ps, 3.5%; branch 3 at q = (0, 1/9, 1/5), ×4, 66 cm⁻¹, 5.6 km/s, 14 ps, 3.3%; branch 3 at q = (1/9, 1/9, −2/9), ×4, 63 cm⁻¹, 5.7 km/s, 13 ps, 3.1%; branch 3 at q = (1/9, 1/9, −1/45), ×4, 59 cm⁻¹, 5.4 km/s, 14 ps, 2.8%; branch 2 at q = (1/9, 1/9, −1/45), ×4, 35 cm⁻¹, 3.3 km/s, 33 ps, 2.6%. The modes nearest Γ also stand for the longer waves that the mesh misses, so their shares, and those of the lowest frequencies, depend on the mesh.", "It would be 4% higher without four-phonon scattering, the same with one isotope of each element, and the same by relaxation times, which treat every collision as resisting the flow. Tunnelling between modes gives 12% of it, or 0.46 W/(m K), which is left out of the shares of the heat above. Our own correction for the longest sound waves, which phono3py's mesh samples poorly, gives 17% of the conductivity. In grains of 100 nm, whose walls scatter every phonon, it is 2.66 W/(m K), or 68% as much. That includes 0.46 W/(m K) of tunnelling, which was calculated again with the walls' scattering added to the modes' widths. Of the heat in those grains, tunnelling aside, half is carried below 63 cm⁻¹ and nine tenths below 295, and the lowest three branches carry 66%. With tunnelling, the conductivity within such a grain is 2.53 W/(m K) along a, 2.39 along b and 2.98 along c. Tunnelling isn't calculated again for the mean values without four-phonon scattering and with one isotope of each element, but is held at 0.46 W/(m K).", "By the fitted force constants, the lowest optical mode at Γ is 87 cm⁻¹, with 88% of its kinetic energy on La; and the lowest mode of the waves that double the cell, at q = (1/2, 0, 0), is 64 cm⁻¹, with 67% of its kinetic energy on La, 19% on Nb and 14% on O. A mode can be low because its atoms are heavy, so these shares needn't show which atom is held most loosely.", "A separate calculation of its harmonic spectrum, by frozen waves, found no imaginary mode at its own wavevectors.", "The remaining notes are on the crystal's structure and ground state.", "The magnetic order is undecided, since the lowest states are too close to rank with confidence.", "The gap depends on the order: in r²SCAN and on the same k-points, another state, with opposed spins and no net moment, has a gap that is 0.09 eV wider.", "Without a U, the gap in r²SCAN of a compound with moments on an open d shell can be several times too narrow."]}, "run_times": {"this_property": ["Drawing of randomly displaced supercells: 3 s on 4 vCPUs (AMD EPYC).", "r²SCAN single point, 73 runs (spin-polarised): from 19 s (60 atoms, 6 k-points) to 4.5 min (100 atoms, 9 k-points) on 16 vCPUs, summing to 69 min.", "r²SCAN single point (80 atoms, 6 k-points, spin-polarised): 2.0 min on 16 vCPUs (AMD EPYC).", "PBEsol+U single point, 4 runs (20 atoms, spin-polarised): from 10 s (24 k-points, light settings) to 17 s (36 k-points) on 4 vCPUs (AMD EPYC), summing to 51 s.", "PBEsol+U single point (20 atoms, 150 k-points, spin-polarised): 16 s on 16 vCPUs (AMD EPYC).", "PBEsol+U search for the lowest filling of the orbitals, 2 runs (20 atoms, 12 k-points, spin-polarised, light settings): 10 s to 3.1 min each on 4 vCPUs (AMD EPYC).", "PBEsol+U relaxation (20 atoms, 36 k-points, spin-polarised, 7 steps): 15 s on 16 vCPUs (AMD EPYC).", "PBEsol+U single point with band energies, 3 runs (20 atoms, 150 k-points, spin-polarised): from 14 s (bands at 17 k-points) to 27 s (bands at 93 k-points) on 16 vCPUs (AMD EPYC), summing to 58 s.", "PBEsol+U DFPT permittivity and Born charges with their ground state (20 atoms, 96 k-points, further k-points of its own for the field's response, spin-polarised): 74 s on 16 vCPUs (AMD EPYC).", "phono3py and FourPhonon, phonon Boltzmann transport with three-phonon scattering and randomly sampled four-phonon processes, after a fit of force constants to given forces (20 atoms, 405 three-phonon q-points): 8.1 min on 16 vCPUs (AMD EPYC).", "Together these used 22 vCPU-hours."]}}